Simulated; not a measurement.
{"formula": "Mg9ZnIn2", "space_group": "P4/mmm", "property": "electric field gradients and quadrupole couplings", "method": {"name": "r²SCAN", "program": "dft", "known_error": "In our tests on 74 crystals, 83 quadrupole couplings of various elements lay typically 10% from the measured ones, and within 25% four times in five, though small ones can be far off."}, "notes": ["Spin–orbit coupling is left out, which can move the gradients at and beside In. In our tests it moved some heavy elements' by next to nothing, and Bi's in Bi₂Se₃ by over half."], "caution": "Some of these results are doubtful; see the notes after them.", "structure": {"cell": {"a": 4.411, "c": 13.186}, "sites": [["Mg", "1a", 0, 0, 0], ["Mg", "2e", 0, 0.5, 0.5], ["Mg", "2g", 0, 0, 0.3288], ["Mg", "4i", 0, 0.5, 0.1575], ["Zn", "1c", 0.5, 0.5, 0], ["In", "2h", 0.5, 0.5, 0.3292]], "relaxed_in": "r²SCAN", "starting_structure": "a calculated one from the Alexandria database"}, "values": {"sites": null}, "ground_state": {"method": "r²SCAN", "program": "dft", "energy_above_hull_meV_per_atom": 24, "magnetic_order": "none"}, "notes_on_the_results": {"notes": ["The gradients are for atoms at rest. Vzz is the tensor's principal value of largest size, in 10²¹ V/m², and η its asymmetry. C_Q is the size of eQVzz/h, for ¹¹⁵In, which has spin 9/2 and Q = +772 mb (Stone, IAEA, INDC(NDS)-0833, 2021). A site's number counts its element's sites in the structure's order. None is given as a value, since a gradient at In didn't settle.", "The gradient at In didn't settle, since its Vzz of about +0.56 changes by 0.23 on a coarser mesh of k-points.", "Vzz at other sites: Mg1 −0.39, Mg2 −0.23, Mg3 −0.07, Mg4 −0.19, Zn −0.04. Vzz at Zn is unsure, since it changes much with the k-points.", "At another element's site that isn't called unsure, a coarser mesh of k-points may change the gradient by up to a quarter, or by 0.04 × 10²¹ V/m² where it is small."]}, "run_times": {"this_property": ["r²SCAN single point with electric field gradients (12 atoms, 726 k-points): 11 s on 16 vCPUs (AMD EPYC).", "r²SCAN single point with electric field gradients (12 atoms, 384 k-points): 16 s on 4 vCPUs (AMD EPYC).", "Together these used 4.0 vCPU-minutes."]}}